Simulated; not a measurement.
{"formula": "V2Co9Ga", "space_group": "P4/mmm", "property": "orbital make-up of the electronic states", "method": {"name": "r²SCAN, with Löwdin's projections of the states", "program": "our DFT code", "known_error": "In our tests on 61 crystals, our DFT code and VASP agreed within 0.05 eV on a centre and 1 point on a share nine times in ten, but another choice of orbitals often changes a share by 10 to 60% of itself, and typically moves a centre by 0.1 eV, or by 0.3 for an early metal's d and 0.7 for a metal's p."}, "notes": ["Our DFT code projects the states on free atoms' orbitals, made orthogonal by Löwdin's method, and our own script averages over energy, so counts and shares are approximate.", "A shell's centre is the mean energy of the middle 80% of its filled states, over all its element's atoms, and its marks are the means around their 10% and 90% points. Its count includes its share of the bonds, so a formally empty shell has one too.", "Energies are from the Fermi level, and states are counted down to −12 eV, or −17 for V 3d, Ga 4s and Ga 4p. A shell may have gaps between its marks, so its centre is a mean and needn't be a level. Weight in a distant band can pull a mark far out, and the centre too.", "Densities of states are of both spins, and are converged to about 5%, except beside narrow peaks and in dips. Those at the Fermi level are averaged over about 0.1 eV, so beside a steep edge they take in its tail.", "The rest of the states lies in shells that aren't named, such as most elements' outer s, or in no orbital, as between the atoms. Most metals' empty p shells aren't projected on, so their neighbours' counts and shares take in part of that weight.", "The remaining notes are on the crystal's structure and ground state.", "r²SCAN puts the magnetic metals Cr, Fe and Co too low in energy beside many of their compounds, so one that has been made can seem unstable, most of all where that element is among its competing phases.", "r²SCAN can give a metal moments that are too large, or that the real one lacks, and can choose the wrong order."], "values": {"filled_shells": {"V 3d": {"electrons_per_atom": 3.9, "centre_eV": -2.82, "lower_mark_eV": -4.8, "upper_mark_eV": -0.9}, "Co 3d": {"electrons_per_atom": 7.8, "centre_eV": -2.52, "lower_mark_eV": -4.5, "upper_mark_eV": -0.7}, "Ga 4s": {"electrons_per_atom": 1.3, "centre_eV": -7.95, "lower_mark_eV": -10.3, "upper_mark_eV": -2.7}, "Ga 4p": {"electrons_per_atom": 2.7, "centre_eV": -4.53, "lower_mark_eV": -7.4, "upper_mark_eV": -1.6}}, "states_at_the_fermi_level_per_eV_per_atom": 0.73, "mean_states_per_eV_per_atom_in_ranges_from_the_fermi_level": {"−1.5 to 0 eV": 1.14, "−0.3 to 0 eV": 0.87, "0 to 0.3 eV": 0.68, "0 to 1.5 eV": 1.25}, "shares_at_the_fermi_level_percent": {"Co 3d": 85, "V 3d": 7, "Ga 4p": 2, "the rest": 5}, "states_at_the_fermi_level_per_eV_per_atom_of_its_element": {"V 3d": 0.3, "Co 3d": 0.82, "Ga 4s": 0.021, "Ga 4p": 0.21}}, "structure": {"cell": {"a": 3.619, "c": 10.11}, "sites": [["V", "2g", 0, 0, 0.3314], ["Co", "1c", 0.5, 0.5, 0], ["Co", "2e", 0, 0.5, 0.5], ["Co", "2h", 0.5, 0.5, 0.3328], ["Co", "4i", 0, 0.5, 0.1683], ["Ga", "1a", 0, 0, 0]], "relaxed_in": "r²SCAN", "starting_structure": "a calculated one from the Alexandria database"}, "ground_state": {"method": "r²SCAN", "program": "our DFT code", "energy_above_hull_meV_per_atom": 107, "magnetic_order": "ferrimagnetic"}, "notes_on_the_results": {"notes": ["Within 1.5 eV of the Fermi level the density of states, per eV and atom and averaged over about 0.1 eV, is highest (1.90) at +0.90 eV. It stays above half of that from +0.38 to +1.48 eV. Within 1.5 eV of the Fermi level it is lowest (0.67) at +0.15 eV."]}, "run_times": {"this_property": ["Our DFT code, r²SCAN single point with density of states (12 atoms, 400 k-points, 2,268-point k-mesh for the density of states, spin-polarised): 75 s on 16 vCPUs (AMD EPYC)."]}}